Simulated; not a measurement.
{"material": "amorphous SiO₂/largely crystalline HfO₂ with an oxide layer of 75% Ag and 25% Mo", "family": "dipole layers between amorphous silica and largely crystalline hafnia", "design": {"dopant": "Mo", "codopant": "Ag", "share": 75}, "added_cations_1e14_per_cm2": {"Ag": 5.44, "Mo": 1.81}, "method": "Learned potentials made this structure. NEP89 quenched the two films, and PET-MAD relaxed them, and then, with every mass set to 25 u, melted the middle of the stack at 5000 K, held it at 3200 K for 4.5 ps, cooled it to 1400 K in 9 ps and then to 100 K, and relaxed it. r²SCAN at 500 eV (PAW, Γ point, dipole correction) then relaxed it for up to 12 steps, towards 0.12 eV/Å. Atoms tagged 0 stayed where the potentials put them, and those tagged 2 moved as one body. The undoped stacks' and crystalline oxides' values were calculated beforehand in the DFT code, with the same PAW files. A threshold shift is the vacuum step of a blank, which is the same stack with a layer of HfO₂, less this stack's.", "check_against_measurements": "This method missed its check: for six elements, differences between mean shifts were 0.32 V off, where 0.25 was allowed and predicting no change gives 0.44. That supports a large change's direction, and not its size. The other quantities are unchecked. No measured shift was compared for Ag. No measured shift was compared for Mo.", "limits": "There is no silicon channel, gate metal or fixed charge, and the layer was put at the interface by hand. The potentials have no explicit long-range electrostatics. PET-MAD's energies favour large dipoles more than r²SCAN's do, so it probably exaggerates differences between layers. The slab's free faces can set its gap. The melt's height is fixed by an assumed volume for each oxide, which the added thickness mostly repeats.", "note": "This is one small glass. Its step scatters from glass to glass by 0.6 to 1.2 V, depending on the layer, so only the mean of many is a prediction. A state's shares are as the DFT code divides it among the atoms, and another division would give other shares.", "zero_of_the_shifts": "The blank only adds HfO₂ to HfO₂, which should shift nothing, yet its vacuum step lies 0.26 ± 0.05 V from that of the stack with no layer, for an unknown cause. So the zero of these shifts is unsure by about that much, and those from the blank were mostly more negative than the measured ones.", "threshold_shift_of_all_cells_V": {"mean": -0.892, "standard_error": 0.084, "cells": 124, "mean_from_the_stack_with_no_layer": -0.617}, "r2SCAN": {"vacuum_step_hafnia_less_silica_eV": -2.286, "slab_gap_eV": 0.875, "highest_filled_state_shares": {"O": 0.51, "Si": 0.03, "Hf": 0.0, "Ag": 0.46, "Mo": 0.0}, "lowest_empty_state_shares": {"O": 0.36, "Si": 0.0, "Hf": 0.04, "Ag": 0.11, "Mo": 0.49}, "threshold_shift_V": 0.642, "largest_force_left_eV_per_angstrom": 0.114, "dopants": {"Ag": {"effective_coordination_number": 2.7, "oxygen_bond_angstrom": 2.265, "share_of_its_oxygens_on_Si": 0.38, "share_of_its_oxygens_on_Hf": 0.54}, "Mo": {"effective_coordination_number": 3.93, "oxygen_bond_angstrom": 1.787, "share_of_its_oxygens_on_Si": 0.11, "share_of_its_oxygens_on_Hf": 0.56}}, "Si_O_Si_bridges": 46, "oxygens_on_one_Si": 4, "O_O_bonds": 0}, "structure_from_the_learned_potentials": {"cell_angstrom": [10.5, 10.5, 29.0], "elements": "O O O O O O Si Si Si O O O Si O Si Si Si Si O O O O O Si O O O Si O O Si O O O Si O O O Si O O Si O O O O O Si Si O Si O O O O O Si O O Si O Si O Si Si Si O O Si O O O O Hf Hf O Hf Hf O O Hf O O O Hf O O O O O O O Hf O Hf O O O O O Hf Hf O O O Hf Hf Hf O Hf O Hf O O O Hf O Hf O O O O O Hf O O O O O Hf O O Hf O Hf O O O Hf O O Hf Hf O Ag Mo Ag O O Ag O Ag O Mo Ag O Ag O O O O", "tags": "11001100000011010001100001110101101101101100000100001011100001010101011112222112122221212122212121222122211211112112121221211112221211111111221211111111111111111", "positions_angstrom": [[0.791, 5.61, 11.963], [3.096, 5.462, 10.605], [2.245, 6.961, 5.887], [9.739, 0.756, 5.1], [0.741, 1.203, 11.037], [7.533, 10.206, 9.724], [4.377, 3.445, 6.668], [8.325, 4.834, 6.449], [2.793, 5.748, 6.815], [3.972, 4.904, 6.036], [1.731, 2.239, 8.739], [9.006, 8.667, 5.428], [5.39, 9.979, 12.068], [4.184, 9.078, 12.643], [6.05, 4.673, 8.677], [7.912, 10.384, 11.295], [5.438, 9.182, 6.505], [8.047, 7.608, 6.225], [8.058, 1.578, 6.871], [5.134, 2.997, 12.4], [3.527, 7.951, 10.37], [2.16, 9.079, 7.638], [0.265, 2.458, 6.677], [9.608, 6.411, 8.46], [4.755, 3.789, 8.229], [6.978, 3.963, 9.733], [2.727, 7.042, 12.719], [0.464, 10.136, 11.154], [3.973, 8.956, 5.829], [8.955, 4.532, 12.168], [6.451, 1.424, 6.749], [7.452, 1.39, 11.786], [7.455, 1.397, 18.112], [10.213, 9.863, 7.308], [10.077, 4.929, 11.113], [0.329, 3.677, 10.371], [1.187, 9.284, 5.23], [5.439, 6.067, 9.429], [3.502, 2.993, 12.539], [9.506, 5.06, 7.561], [9.533, 6.01, 10.019], [2.38, 5.61, 12.063], [5.422, 9.258, 8.148], [1.712, 4.614, 7.287], [3.032, 2.526, 6.555], [6.487, 8.022, 6.098], [5.645, 2.652, 6.037], [3.886, 6.506, 9.625], [9.346, 2.083, 6.011], [3.34, 6.514, 8.128], [2.411, 8.58, 6.102], [6.914, 4.845, 7.296], [6.897, 9.344, 12.091], [8.411, 7.38, 7.834], [0.46, 9.456, 9.731], [9.434, 10.025, 11.745], [1.405, 2.484, 10.297], [0.404, 7.352, 8.231], [8.251, 6.157, 5.512], [1.647, 2.975, 7.309], [6.047, 0.08, 5.945], [2.952, 8.367, 11.844], [5.942, 1.275, 8.282], [6.35, 1.975, 12.891], [10.173, 9.781, 5.686], [5.988, 10.414, 9.157], [8.738, 3.546, 5.527], [5.085, 10.46, 10.538], [0.667, 8.96, 8.251], [2.999, 4.457, 13.019], [1.659, 9.356, 11.95], [5.427, 0.65, 13.185], [2.181, 0.373, 16.214], [2.084, 4.427, 22.367], [9.081, 4.421, 22.373], [0.332, 0.286, 22.076], [0.337, 7.01, 23.469], [7.313, 7.996, 19.776], [2.112, 6.816, 20.118], [7.335, 5.536, 22.088], [9.095, 0.166, 18.576], [7.335, 0.287, 22.082], [5.586, 5.867, 23.9], [0.316, 3.007, 21.884], [3.833, 1.758, 23.468], [0.291, 1.359, 18.177], [2.082, 0.618, 23.885], [0.353, 9.31, 18.163], [5.58, 3.055, 23.853], [3.778, 9.383, 18.27], [2.092, 8.31, 23.832], [3.851, 8.26, 21.88], [0.328, 1.759, 23.467], [5.571, 6.849, 20.125], [3.842, 7.012, 23.468], [5.718, 10.417, 16.407], [9.087, 8.308, 23.845], [5.625, 1.629, 19.903], [2.088, 5.871, 23.891], [2.075, 3.057, 23.834], [5.587, 9.672, 22.364], [0.448, 8.027, 19.803], [9.083, 0.612, 23.893], [3.836, 0.287, 22.074], [5.592, 8.309, 23.843], [7.341, 2.745, 19.75], [5.529, 0.124, 18.39], [5.586, 4.422, 22.376], [0.894, 6.971, 17.953], [3.857, 2.72, 19.751], [2.064, 4.142, 20.218], [5.53, 5.444, 18.688], [5.578, 0.612, 23.891], [3.825, 1.38, 18.188], [9.184, 6.891, 19.675], [7.331, 1.758, 23.475], [9.083, 1.62, 20.027], [9.082, 9.672, 22.366], [5.561, 9.365, 20.174], [9.09, 5.865, 23.897], [3.841, 3.008, 21.887], [2.043, 9.424, 20.17], [3.839, 5.534, 22.083], [2.137, 0.25, 18.466], [7.259, 4.137, 18.184], [5.613, 4.142, 20.241], [0.287, 4.38, 18.305], [9.074, 3.056, 23.851], [7.329, 3.005, 21.89], [2.085, 9.676, 22.36], [9.189, 9.395, 20.212], [0.333, 5.533, 22.082], [3.854, 8.039, 19.762], [0.151, 1.502, 14.533], [0.303, 2.809, 19.712], [9.005, 4.172, 20.154], [2.06, 1.656, 19.95], [7.381, 9.408, 18.402], [2.169, 5.42, 18.635], [3.838, 4.156, 18.312], [0.331, 8.258, 21.882], [7.339, 7.012, 23.475], [8.912, 5.373, 18.381], [7.341, 8.257, 21.885], [4.192, 9.726, 15.083], [1.788, 1.761, 15.158], [9.585, 2.964, 13.422], [7.17, 2.556, 14.115], [9.216, 9.398, 16.349], [6.861, 8.534, 16.22], [2.97, 1.944, 13.698], [6.834, 4.747, 11.685], [2.796, 2.675, 11.127], [10.374, 7.987, 16.613], [7.081, 2.15, 16.163], [0.92, 8.011, 15.293], [8.55, 0.33, 14.745], [3.872, 6.615, 18.225], [9.3, 6.53, 16.568], [7.128, 6.648, 18.151], [1.824, 3.19, 16.057]]}, "structure_after_r2SCAN": {"cell_angstrom": [10.5, 10.5, 29.0], "elements": "O O O O O O Si Si Si O O O Si O Si Si Si Si O O O O O Si O O O Si O O Si O O O Si O O O Si O O Si O O O O O Si Si O Si O O O O O Si O O Si O Si O Si Si Si O O Si O O O O Hf Hf O Hf Hf O O Hf O O O Hf O O O O O O O Hf O Hf O O O O O Hf Hf O O O Hf Hf Hf O Hf O Hf O O O Hf O Hf O O O O O Hf O O O O O Hf O O Hf O Hf O O O Hf O O Hf Hf O Ag Mo Ag O O Ag O Ag O Mo Ag O Ag O O O O", "tags": "11001100000011010001100001110101101101101100000100001011100001010101011112222112122221212122212121222122211211112112121221211112221211111111221211111111111111111", "positions_angstrom": [[1.048, 5.848, 11.749], [3.384, 5.469, 10.589], [2.245, 6.961, 5.887], [9.739, 0.756, 5.1], [0.878, 1.198, 11.091], [7.589, 10.197, 9.694], [4.377, 3.445, 6.668], [8.325, 4.834, 6.449], [2.793, 5.748, 6.815], [3.972, 4.904, 6.036], [1.731, 2.239, 8.739], [9.006, 8.667, 5.428], [5.512, 10.079, 12.082], [4.294, 9.199, 12.646], [6.05, 4.673, 8.677], [8.02, 10.4, 11.254], [5.438, 9.182, 6.505], [8.047, 7.608, 6.225], [8.058, 1.578, 6.871], [5.238, 3.004, 12.171], [3.659, 7.996, 10.346], [2.16, 9.079, 7.638], [0.265, 2.458, 6.677], [9.608, 6.411, 8.46], [4.755, 3.789, 8.229], [6.884, 3.909, 9.758], [3.047, 7.041, 12.707], [0.575, 10.128, 11.161], [3.973, 8.956, 5.829], [9.335, 4.713, 12.408], [6.451, 1.424, 6.749], [7.632, 1.426, 11.742], [8.364, 1.47, 17.646], [10.213, 9.863, 7.308], [10.272, 5.033, 11.16], [0.415, 3.693, 10.473], [1.187, 9.284, 5.23], [5.556, 6.161, 9.281], [3.637, 3.016, 12.346], [9.506, 5.06, 7.561], [9.568, 5.981, 10.024], [2.613, 5.659, 11.997], [5.422, 9.258, 8.148], [1.712, 4.614, 7.287], [3.032, 2.526, 6.555], [6.487, 8.022, 6.098], [5.645, 2.652, 6.037], [4.022, 6.567, 9.569], [9.346, 2.083, 6.011], [3.34, 6.514, 8.128], [2.411, 8.58, 6.102], [6.914, 4.845, 7.296], [7.001, 9.398, 12.09], [8.411, 7.38, 7.834], [0.507, 9.499, 9.718], [9.534, 10.022, 11.741], [1.464, 2.489, 10.296], [0.404, 7.352, 8.231], [8.251, 6.157, 5.512], [1.647, 2.975, 7.309], [6.047, 0.08, 5.945], [3.119, 8.396, 11.84], [5.942, 1.275, 8.282], [6.495, 2.114, 12.752], [10.173, 9.781, 5.686], [6.03, 10.415, 9.147], [8.738, 3.546, 5.527], [5.176, 10.522, 10.55], [0.667, 8.96, 8.251], [3.069, 4.42, 12.939], [1.754, 9.298, 11.927], [5.639, 0.765, 13.184], [2.867, 0.363, 15.921], [2.986, 4.452, 21.952], [9.983, 4.446, 21.958], [1.234, 0.31, 21.66], [1.239, 7.035, 23.053], [8.212, 8.038, 19.377], [3.01, 6.84, 19.719], [8.237, 5.561, 21.673], [9.989, 0.195, 18.137], [8.237, 0.312, 21.667], [6.488, 5.892, 23.484], [1.218, 3.032, 21.469], [4.735, 1.782, 23.053], [1.181, 1.426, 17.776], [2.984, 0.642, 23.47], [1.256, 9.362, 17.789], [6.482, 3.08, 23.438], [4.674, 9.416, 17.84], [2.994, 8.335, 23.416], [4.753, 8.284, 21.465], [1.23, 1.784, 23.052], [6.476, 6.882, 19.711], [4.744, 7.037, 23.053], [6.721, 10.292, 15.986], [9.989, 8.332, 23.43], [6.544, 1.665, 19.467], [2.99, 5.895, 23.476], [2.977, 3.082, 23.419], [6.489, 9.697, 21.949], [1.347, 8.062, 19.398], [9.985, 0.637, 23.478], [4.738, 0.312, 21.658], [6.494, 8.334, 23.428], [8.253, 2.789, 19.324], [6.445, 0.158, 17.97], [6.488, 4.446, 21.961], [1.798, 7.029, 17.556], [4.758, 2.755, 19.325], [2.973, 4.175, 19.799], [6.419, 5.48, 18.274], [6.48, 0.637, 23.476], [4.728, 1.412, 17.769], [10.063, 6.938, 19.24], [8.233, 1.783, 23.06], [9.966, 1.655, 19.605], [9.984, 9.696, 21.951], [6.43, 9.406, 19.76], [9.992, 5.89, 23.482], [4.743, 3.033, 21.472], [2.958, 9.445, 19.765], [4.741, 5.559, 21.668], [3.028, 0.29, 18.074], [8.171, 4.208, 17.779], [6.508, 4.176, 19.823], [1.176, 4.436, 17.926], [9.976, 3.08, 23.436], [8.231, 3.03, 21.475], [2.987, 9.701, 21.945], [10.102, 9.428, 19.806], [1.235, 5.558, 21.667], [4.743, 8.071, 19.346], [0.441, 1.537, 14.667], [1.191, 2.852, 19.304], [9.903, 4.21, 19.75], [2.959, 1.698, 19.546], [8.266, 9.487, 18.068], [3.059, 5.463, 18.218], [4.739, 4.195, 17.894], [1.233, 8.283, 21.467], [8.241, 7.037, 23.06], [9.828, 5.43, 17.94], [8.243, 8.281, 21.47], [4.767, 9.656, 15.108], [2.162, 1.758, 15.008], [9.745, 2.982, 13.59], [7.208, 2.937, 13.902], [10.047, 9.432, 16.084], [7.438, 8.203, 16.029], [3.106, 1.875, 13.421], [7.303, 4.674, 11.634], [2.916, 2.725, 10.954], [11.23, 8.056, 16.234], [7.8, 2.393, 15.8], [1.745, 8.162, 14.903], [8.621, 0.064, 14.598], [4.767, 6.662, 17.817], [10.213, 6.548, 16.166], [7.999, 6.717, 17.706], [2.446, 3.227, 15.798]]}, "run_times": ["melt and quench of 2 cells with the learned potential PET-MAD, 64 runs (161 atoms): 1,907 to 6,423 s each on 4 vCPUs (AMD EPYC, Intel Xeon).", "r²SCAN relaxation, 124 runs (161 atoms): 119 to 1,151 s each on 16 vCPUs (AMD EPYC, Intel Xeon).", "HSE06 single point, 4 runs (161 atoms): 482 to 932 s each on 16 vCPUs (AMD EPYC, Intel Xeon)."]}